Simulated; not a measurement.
{"formula": "Cu2WS4", "space_group": "I-42m", "property": "Seebeck coefficient against doping and temperature", "of": {"carriers": "electrons"}, "method": {"name": "Boltzmann equation at a constant relaxation time, on r²SCAN's bands with spin–orbit coupling and without rVV10", "program": "The DFT code and BoltzTraP2 26.3.1"}, "notes": ["BoltzTraP2 interpolated the bands from 132 k-points that symmetry leaves distinct, and misses further points near the edges by about 2 meV.", "Each mass is that of one parabolic band with as many electrons and the same conductivity or Seebeck coefficient.", "The values without an axis are for grains of all orientations side by side.", "While one sign of carrier conducts, the coefficient depends on how the relaxation time changes with energy, and not on its length. The second set of values has scattering in proportion to the density of states, which in doped crystals missed measurements by more, nearly always falling short, and sometimes had the wrong sign.", "Doping only moves the Fermi level in the static crystal's bands, which is crude at 10²¹ per cm³. Phonon drag and polarons are left out, and whether the crystal can be so doped or so heated isn't calculated.", "The remaining notes are on the crystal's structure and ground state.", "r²SCAN+rVV10 puts Cu's and Ag's filled d levels too high, so such a compound's gap is typically 0.6 to 1.1 eV too narrow, and can close."], "caution": "Some of these results are doubtful; see the notes after them.", "structure": {"cell": {"a": 5.393, "c": 10.119}, "sites": [["Cu", "4c", 0, 0.5, 0], ["W", "2a", 0, 0, 0], ["S", "8i", 0.239, 0.239, 0.1274]], "relaxed_in": "r²SCAN+rVV10", "starting_structure": "a measured one from the Crystallography Open Database"}, "values": {"net_doping_per_cm3": [1e+18, 1e+19, 1e+20, 1e+21], "seebeck_coefficient_microvolt_per_K": {"300 K": [-583, -386, -197, -88], "600 K": [-709, -511, -318, -159], "900 K": [-778, -582, -386, -202]}, "seebeck_coefficient_with_scattering_by_density_of_states_microvolt_per_K": {"300 K": [-528, -330, -138, 13], "600 K": [-616, -417, -221, -47], "900 K": [-681, -485, -288, -103]}, "seebeck_coefficient_by_axis_microvolt_per_K": {"a": {"300 K": [-583, -385, -195, -77], "600 K": [-700, -502, -309, -148], "900 K": [-768, -573, -376, -193]}, "c": {"300 K": [-586, -389, -208, -150], "600 K": [-764, -566, -374, -210], "900 K": [-822, -626, -429, -238]}}, "conductivity_over_relaxation_time_1e18_per_ohm_m_s": {"300 K": [0.015, 0.15, 1.5, 10], "600 K": [0.011, 0.1, 1.0, 8.0], "900 K": [0.0072, 0.072, 0.71, 6.1]}, "conductivity_over_relaxation_time_by_axis_1e18_per_ohm_m_s": {"a": {"300 K": [0.02, 0.2, 2.0, 13], "600 K": [0.014, 0.14, 1.3, 9.9], "900 K": [0.0089, 0.089, 0.87, 7.4]}, "c": {"300 K": [0.0047, 0.047, 0.45, 4.3], "600 K": [0.0043, 0.043, 0.43, 4.2], "900 K": [0.0038, 0.038, 0.37, 3.6]}}, "undoped_seebeck_coefficient_microvolt_per_K": {"900 K": 408}, "undoped_seebeck_coefficient_with_scattering_by_density_of_states_microvolt_per_K": {"900 K": 324}, "undoped_seebeck_coefficient_by_axis_microvolt_per_K": {"a": {"900 K": 425}, "c": {"900 K": 318}}, "undoped_conductivity_over_relaxation_time_1e18_per_ohm_m_s": {"900 K": 0.00056}, "undoped_conductivity_over_relaxation_time_by_axis_1e18_per_ohm_m_s": {"a": {"900 K": 0.00071}, "c": {"900 K": 0.00027}}, "undoped_carriers_of_each_sign_per_cm3": {"900 K": 2.4e+16}, "fermi_level_above_the_conduction_band_bottom_eV": {"300 K": [-0.11, -0.05, 0.02, 0.13], "600 K": [-0.3, -0.18, -0.05, 0.09], "900 K": [-0.52, -0.34, -0.16, 0.03]}, "conductivity_mass_in_electron_masses": {"300 K": [1.9, 1.9, 1.9, 2.8], "600 K": [2.7, 2.7, 2.8, 3.5], "900 K": [3.9, 3.9, 4.0, 4.6]}, "seebeck_mass_in_electron_masses": {"300 K": [2.0, 2.0, 2.0, 3.1], "600 K": [2.7, 2.7, 2.7, 3.3], "900 K": [3.1, 3.1, 3.1, 3.3]}, "highest_power_factor_over_relaxation_time_1e10_W_per_m_K2_s": {"300 K": 7.7, "600 K": 20, "900 K": 25}, "doping_at_that_power_factor_per_cm3": {"300 K": 1e+21, "600 K": 1e+21, "900 K": 1e+21}, "seebeck_coefficient_at_that_power_factor_microvolt_per_K": {"300 K": -88, "600 K": -159, "900 K": -202}, "with_a_coefficient_of_at_least_100_microvolt_per_K": {"highest_power_factor_over_relaxation_time_1e10_W_per_m_K2_s": {"300 K": 6.6}, "doping_at_that_power_factor_per_cm3": {"300 K": 5e+20}, "seebeck_coefficient_at_that_power_factor_microvolt_per_K": {"300 K": -101}}, "gap_of_these_bands_eV": 1.6}, "ground_state": {"method": "r²SCAN+rVV10", "program": "dft", "energy_above_hull_meV_per_atom": 39, "magnetic_order": "none"}, "notes_on_the_results": {"notes": ["The bands have a gap of 1.60 eV, against a gap of 1.63 eV without spin–orbit coupling.", "Within 0.3 eV of their bottom, the conduction bands have minima at the zone-boundary point k = (0, 0, 1) (one valley), at the zone-boundary point k = (0, 0, 1) (one valley, 0.14 eV higher) and at a point near k = (0.5, 0.13, 0.49) (8 valleys, with one spin, 0.20 eV higher). Here k is in the reciprocal axes of the conventional cell. Valleys with a barrier of under 15 meV between them count as one. Where the coupling parts the spins, a valley that is named for a point may lie beside it.", "The undoped values hang on the gap, and the coefficient above all on the assumption that electrons and holes have the same relaxation time. At 900 K they hold only for a perfect crystal, since a real one's defects can outnumber so few carriers. At 300 and 600 K the gap is too wide for the sums to give them.", "The highest power factor is sought among the dopings of 10¹⁷ to 10²¹ per cm³ that give the coefficient the carriers' own sign, and leave the Fermi level within 0.5 eV of the gap. At 300, 600 and 900 K it is still rising at one of those limits. At 300 K its coefficient is under 100 μV/K in size, so the carriers' own conduction of heat would leave a poor thermoelectric."], "on_the_method": {"known_error": "In our only tests with gaps over 1 eV in r²SCAN, on three oxides and TiCoSb, whose gaps reach 2.2 eV, it fell short of all 14 measured coefficients, typically by a third."}}, "run_times": {"this_property": ["r²SCAN single point, 2 runs (7 atoms): 7 s (75 k-points) and 10 s (245 k-points) on 4 vCPUs (AMD EPYC).", "r²SCAN single point with band energies, 3 runs (7 atoms, 75 k-points): from 9 s (bands at 12 k-points) to 14 s (bands at 63 k-points) on 4 vCPUs (AMD EPYC), summing to 34 s.", "r²SCAN+SOC single point with band energies, 3 runs (7 atoms, 75 k-points): from 11 s (bands at 30 k-points) to 20 s (bands at 100 k-points) on 16 vCPUs (AMD EPYC), summing to 48 s.", "BoltzTraP2, band interpolation and Boltzmann transport (7 atoms, 18 bands, 132 irreducible k-points): 9 s on 4 vCPUs (AMD EPYC).", "BoltzTraP2, band interpolation and search for valleys (7 atoms, 18 bands, 132 irreducible k-points): 5 s on 4 vCPUs (AMD EPYC).", "Together these used 17 vCPU-minutes."]}}